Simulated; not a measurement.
{"formula": "MnGeN2", "space_group": "Pna2_1", "property": "altermagnetism and spin splitting", "method": {"name": "r²SCAN", "program": "dft", "known_error": "Its classing of a given order agreed with a second analysis for all 137 antiferromagnets in our tests, and r²SCAN overstated the largest splitting by 40% in the one metal that we set against photoemission (Yang et al., arXiv:2405.12575)."}, "notes": ["A mean splitting is over a k-mesh with points where symmetry allows no splitting, which in our tests made it typically 5% too low, and can hide most of a small one.", "The search can miss an order that alternates from cell to cell, which would be no altermagnet. In our tests on 166 altermagnets that such a search had put below all other sorts of order, a missed one cut that lead by over 25% in a quarter of them, and lay below the altermagnet in two.", "The remaining notes are on the crystal's structure and ground state.", "A real form can lie above another if it is made at high pressure or temperature. DFT can also misrank two forms, as r²SCAN puts rutile above anatase, and hcp Co above bcc.", "r²SCAN can choose the wrong magnetic order, or give one to a crystal that really has none."], "caution": "The crystal's structure or ground state is in some doubt; see the notes after the results.", "values": {"is_altermagnet": true, "largest_spin_moment_within_a_sphere_μB": 3.86, "wave_type": "d", "mean_splitting_in_the_top_1_eV_of_filled_states_eV": 0.022, "mean_splitting_in_the_bottom_1_eV_of_empty_states_eV": 0.007, "largest_splitting_in_those_filled_states_eV": 0.133, "is_clearly_below_other_sorts_of_order": true, "best_other_order_less_best_altermagnet_meV_per_magnetic_atom": 34}, "measured": ["Measured: ordered moment 3.5 μB (for Mn, 298 K)."], "structure": {"cell": {"a": 5.451, "b": 6.61, "c": 5.256}, "sites": [["Mn", "4a", 0.0781, 0.125, 0], ["Ge", "4a", 0.0722, 0.625, 0.0008], ["N", "4a", 0.0625, 0.6048, 0.355], ["N", "4a", 0.1018, 0.1459, 0.3978]], "relaxed_in": "r²SCAN", "starting_structure": "a calculated one from the Materials Project"}, "ground_state": {"method": "r²SCAN", "program": "dft", "energy_above_hull_meV_per_atom": 7, "magnetic_order": "antiferromagnetic"}, "notes_on_the_results": {"notes": ["In the calculated order, spins are opposed in all of the Mn–Mn pairs at 3.19 Å and in all at 3.22 Å. The real crystal's pattern can be another.", "It is an altermagnet, of d-wave type. No translation or inversion takes one spin's atoms to the other's, but a twofold screw rotation does. So the two spins' bands are split, with a sign that changes across two surfaces through Γ. Of the orders that were searched, the best that isn't an altermagnet lies 34 meV per Mn higher. That compares the best order of each sort on the structure and k-points of the search's rougher runs, and so leaves out what each gains by relaxing.", "The splittings leave out spin–orbit coupling, and are between each band and the same band of the other spin at its k-point. The largest splitting found in the top 1 eV of the filled states is 0.13 eV, between −0.93 and −0.80 eV from the valence top, at a point near k = (0, 0.12, 0.38). Bands are paired in order of energy, which understates a splitting where they cross. Here k is in the reciprocal axes of the conventional cell.", "The remaining notes are on the crystal's structure and ground state.", "The crystal lies 7 meV per atom above another structure of this formula, one from our own calculations in space group I-42d.", "Without a U, the gap in r²SCAN of a compound with moments on an open d shell can be several times too narrow."]}}